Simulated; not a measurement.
{"step": "Al(N(CH3)2)F2* → Al(N(CH3)2)F* + F*", "face": "NiAl(110)", "about": "Part of a network of reactions for the thermal atomic layer deposition of NiAl on itself. The slab was cut from the crystal at rev-vdW-DF2's lattice (a = 2.881 Å), and is 6.2 Å thick, with its lowest 50% of atoms held and Al and Ni outermost. In rev-vdW-DF2 it had the lowest surface energy of 8 endings of 5 low-index faces that aren't polar, each in its smallest cell, at chemical potentials midway between those of the film's equilibria with its two neighbouring solids. In rev-vdW-DF2's tests of this slab with Cl, CO and an adatom, a finer k-mesh than the energies' moved an energy of adsorption by up to 0.02 eV (1.2%), a wider cell (where the site was the same) by 0.01 eV (1.1%), and more held layers by 0.04 eV (2.9%), where the percentages are of those energies' mean size.", "method": "Plane-wave PAW DFT in our DFT code. rev-vdW-DF2 made the structures and vibrations, from starts that learned potentials proposed, and r²SCAN+rVV10, optB88-vdW and RPBE are single points on those structures. optB88-vdW is close kin to rev-vdW-DF2, so their agreement shows little, and RPBE has no dispersion, so it binds large fragments too weakly. A star marks what is adsorbed. Each fragment is alone in its cell on a clean face, where a film that grows is crowded and rough. Energies are electronic, with no zero-point energy unless they say so. The slab is Al32Ni32, with its lowest 32 atoms held, in a cell of 0.94 nm² by 25 Å, with a dipole correction. Its k-mesh is 2×2 shifted for structures and 3×3 for energies, which are extrapolated from a Gaussian smearing of 0.2 eV. Each energy had a search for lower electronic states. rev-vdW-DF2's also tested for a magnet, and the other methods have spin only where it found one. Wavenumbers are with the slab held still, so by the reduced mass the stretch of a bond to one of its atoms is too low, by up to about half where that atom is much the lighter. Reactants and products are each at their lowest found, and apart, from runs that aren't among those timed here. Free molecules and solids were relaxed in rev-vdW-DF2 too, in cells and meshes of their own, and each method has one cutoff for them and the slab. Atoms count as bonded within 1.22 times the sum of their covalent radii plus 0.1 Å, and hollows of different stacking aren't told apart.", "search": "The learned potential PET-MAD began 18 scans and 40 guesses with the bonds half made, and refined the lowest, which it also tried at 24 other places. Another learned potential climbed from 32 copies of the lowest tops. DFT tried 4 of the lowest paths, and a lower one may exist. Moves between sites and conformers are taken to be faster than the step. One calculator jumped between all these structures, which is the likely cause of any warning on its trajectory's energy.", "known_errors": ["Against 15 barriers of small molecules on Ru, Rh, Ir and NiAl, derived from measurements (three are those of functionals that match molecular beams, one of them RPBE), the mean absolute error was 0.41 eV (46% of the mean size) in rev-vdW-DF2, 0.50 (55%) in r²SCAN+rVV10, 0.35 (39%) in optB88-vdW and 0.16 (18%) in RPBE. On average rev-vdW-DF2 put the 7 from the gas 0.56 eV (77%) too low, the 5 splittings on the surface 0.29 eV (31%) too low and the 3 recombinations 0.28 eV (22%) too high. In rev-vdW-DF2, 29 differences between them of over 0.2 eV (0.87 on average) were 58% off, and 86% had the right sign. So rev-vdW-DF2 missed our pass mark (0.2 eV and 25%, with differences under 50% off and 85% right in sign). RPBE met it. Trends between faces are barely tested. No measured case had a halogen, a precursor or a large ligand, or was on Mo or a silicide.", "In all 26 whole reactions that were checked against tabulated enthalpies (of metal halides, carbonyls and RuO₄), all four methods put the way from the gaseous precursor to the film too far uphill, by a mean 1.6 to 1.9 eV a molecule (47% to 57% of the mean size). Their spread doesn't show this error, and how it's shared among the steps is unknown.", "A random 162 steps were searched again on PET-MAD alone, about three times as hard and from another seed. In rev-vdW-DF2 its top was over 0.1 eV lower (about 14% of a typical barrier) in 24, and that much higher in 11. Only 10 of the lower ones were converged saddles that lead to the products, and those were at most 0.5 eV lower.", "As a test of the program alone, VASP made r²SCAN+rVV10 single points on the same structures for 1099 steps of smaller fragments without spin. Its barriers differed from our DFT code's by a mean 0.004 eV (0.6% of their mean size), and by at most 0.03."], "outcome": "The top is a saddle that was converged on DFT's forces, with a negative curvature along its mode. DFT relaxations from its two sides gave the structures before and after it. Those could stop at 0.05 eV/Å, so either may be a shelf and no true minimum.", "top_above_the_reactants_eV": {"rev-vdW-DF2": 0.78, "r²SCAN+rVV10": 0.94, "optB88-vdW": 0.78, "RPBE": 0.65, "range": "0.29 eV, 37% of their mean size (0.16 eV without RPBE)"}, "top_above_the_free_molecule_eV": {"rev-vdW-DF2": -1.51, "r²SCAN+rVV10": -1.66, "optB88-vdW": -1.59, "RPBE": -0.49, "range": "1.17 eV, 89% of their mean size (0.15 eV without RPBE)", "signs": "agree"}, "reaction_energy_eV": {"rev-vdW-DF2": 0.78, "r²SCAN+rVV10": 0.89, "optB88-vdW": 0.79, "RPBE": 0.63, "range": "0.26 eV, 34% of their mean size (0.11 eV without RPBE)", "signs": "agree"}, "rates": {"about": "By transition-state theory, at kT/h over the highest in free energy of the top and the two sides, with no tunnelling, diffusion or count of equivalent paths. Where two fragments meet, a constant is per site, and is to be multiplied by both coverages. The adsorbate's atoms vibrate harmonically on a rigid slab, with imaginary modes and those under 50 cm⁻¹ raised to that, which understates the entropy of what is loosely bound.", "°C": [200, 300, 400], "forward": {"rev-vdW-DF2_zero_point_change_to_the_top_eV": -0.03, "rev-vdW-DF2_prefactor_over_the_top_at_300_°C_per_s": "2.1e+13", "log10_rate_constant_per_s": {"rev-vdW-DF2": [5.3, 6.8, 7.8], "r²SCAN+rVV10": [3.7, 5.4, 6.6], "optB88-vdW": [5.3, 6.8, 7.8], "RPBE": [6.7, 7.9, 8.7], "range": [3.0, 2.5, 2.1], "range_without_RPBE": [1.6, 1.4, 1.2]}}, "backward": {"rev-vdW-DF2_zero_point_change_to_the_top_eV": -0.01, "rev-vdW-DF2_prefactor_over_the_top_at_300_°C_per_s": "1.7e+12", "log10_rate_constant_per_s": {"rev-vdW-DF2": [12.2, 12.2, 12.2], "r²SCAN+rVV10": [11.8, 11.9, 12.0], "optB88-vdW": [12.4, 12.4, 12.4], "RPBE": [12.0, 12.1, 12.1], "range": [0.6, 0.5, 0.4], "range_without_RPBE": [0.6, 0.5, 0.4]}}, "from_the_gas": {"about": "Of an ideal gas that is trapped at every collision, and then either leaves or takes this step, on 15 sites a nm².", "collisions_per_site_and_s_at_10_Pa": [7700.0, 7000.0, 6500.0], "log10_chance_per_collision": {"rev-vdW-DF2": [0.0, 0.0, 0.0], "r²SCAN+rVV10": [0.0, 0.0, 0.0], "optB88-vdW": [0.0, 0.0, 0.0], "RPBE": [-0.5, -1.1, -1.6], "range": [0.5, 1.1, 1.6], "range_without_RPBE": [0.0, 0.0, 0.0]}}}, "in_rev-vdW-DF2": {"apart": {"Al(N(CH3)2)F2*": "Al to 2 Al and 1 Ni; N to 1 Al; F to 1 Al", "Al(N(CH3)2)F*": "Al to 2 Al and 2 Ni; N to 1 Al", "F*": "F to 1 Al"}, "along_the_path": {"before": {"eV_against_the_top_on_the_structures_mesh": -0.2, "parting_Al1–F11_Å": 1.85, "bonded": "Al to 3 Al and 1 Ni; N to 1 Al; F to 1 Al"}, "top": {"eV_against_the_top_on_the_structures_mesh": 0.0, "parting_Al1–F11_Å": 2.59, "bonded": "Al to 2 Al and 2 Ni; N to 1 Al; F to 1 Al"}, "after": {"eV_against_the_top_on_the_structures_mesh": -0.07, "parting_Al1–F11_Å": 3.71, "bonded": "Al to 2 Al and 2 Ni; N to 1 Al; F to 1 Al"}}, "at_the_top": {"bonds_to_the_slab_Å": {"Al1–Ni(s)": [2.36, 2.71], "Al1–Al(s)": [2.8, 2.85], "N6–Al(s)": [2.06], "F11–Al(s)": [1.75]}, "own_bonds_Å": {"Al1–N6": 1.94, "C2–N6": 1.48, "N6–C7": 1.49, "Al1–F12": 1.67}, "bader_charge_e": -0.6, "bader_charges_e": {"Al1": 2.02, "C2": 0.29, "N6": -1.49, "C7": 0.28, "F11": -0.91, "F12": -0.87}, "work_function_eV": {"clean": 4.89, "with_it": 4.85}, "d_band_centre_of_the_bonded_atoms_when_clean_eV": -1.53, "largest_move_of_a_slab_atom_Å": 0.35, "wavenumbers_cm-1": "89i 57 78 86 103 110 152 177 179 210 233 263 271 354 457 479 515 790 876 1011 1073 1083 1135 1200 1382 1409 1416 1433 1438 1449 2904 2909 2971 2976 2978 2990", "structure_Å": "Al1 0.00 0.00 1.91; C2 -2.60 0.74 3.03; H3 -2.94 -0.20 2.56; H4 -2.36 0.53 4.08; H5 -3.43 1.46 2.99; N6 -1.40 1.27 2.33; C7 -0.90 2.44 3.10; H8 0.03 2.82 2.66; H9 -0.70 2.15 4.15; H10 -1.65 3.26 3.09; F11 0.01 -2.59 2.02; F12 1.00 -0.12 3.24; Al(s) 1.87 -0.81 -0.09; Al(s) -1.64 1.63 0.32; Ni(s) -0.66 -0.71 -0.25; Ni(s) 0.92 1.49 -0.16; Al(s) 0.11 -3.10 0.35"}}, "notes": ["No barrier was sought between the gas and its adsorbed state."], "run_times": ["a search for a fragment's poses with the learned potential PET-MAD (76 atoms): 621 s on 16 vCPUs (AMD EPYC).", "a search for a step's saddles with the learned potential PET-MAD (76 atoms): 950 s on 16 vCPUs (AMD EPYC).", "rev-vdW-DF2 search for a saddle and its ends in our DFT code, with the learned potential PET-MAD choosing the steps, 2 runs (76 atoms): 318 to 537 s each on 16 vCPUs (AMD EPYC).", "rev-vdW-DF2 relaxation of a slab in our DFT code (64 atoms): 23 s on 16 vCPUs (AMD EPYC).", "rev-vdW-DF2 single point on a slab in our DFT code, with a search for lower electronic states, 3 runs (64 to 76 atoms): 12 to 312 s each on 16 vCPUs (AMD EPYC).", "r²SCAN+rVV10 single point on a slab in our DFT code, with a search for lower electronic states, 2 runs (64 to 76 atoms): 68 to 144 s each on 16 vCPUs (AMD EPYC).", "optB88-vdW single point on a slab in our DFT code, with a search for lower electronic states, 2 runs (64 to 76 atoms): 25 to 60 s each on 16 vCPUs (AMD EPYC).", "RPBE single point on a slab in our DFT code, with a search for lower electronic states, 2 runs (64 to 76 atoms): 17 to 40 s each on 16 vCPUs (AMD EPYC).", "searches for saddles and their ends with a learned potential, and not DFT (76 atoms): 10 s on one shared H100.", "rev-vdW-DF2 force constants of an adsorbate by finite differences in our DFT code, 2 runs (76 atoms): 548 to 600 s each on 16 vCPUs (AMD EPYC)."]}